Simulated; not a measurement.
{"material": "amorphous Zr₅₇Al₂₇Y₁₆ oxynitride with 10% N", "nominal_atomic_percent": {"Al": 10.0, "N": 6.3, "O": 56.67, "Y": 5.93, "Zr": 21.11}, "how_its_cells_were_made": "The learned potential PET-MAD-S 1.6 cooled 6 melts of about 101 atoms (starting temperature 3300 to 4100 K) at 72 to 91 K/ps, with its pressure corrected to DFT's, to 45% of their starting temperature, and then to 300 K in a few ps. VASP, in r²SCAN+rVV10 without spin, then relaxed each glass's atoms and volume at 0 K. Springs kept the hot anions from pairing. So fast a quench leaves more disorder than a real glass has, and the composition may really crystallise or unmix.", "cell": "Number 6 of 6. One cell's values scatter about the glass's.", "atoms_in_the_cell": {"Al": 10, "N": 6, "O": 57, "Y": 6, "Zr": 21}, "structure": {"method": "A learned potential's quench, last relaxed in r²SCAN+rVV10 by our DFT code.", "cubic_cell_side_angstrom": 10.6, "positions_angstrom": {"Al": [[6.92, 1.14, 6.7], [4.75, 7.26, 7.39], [8.3, 7.65, 8.22], [10.17, 7.9, 2.38], [0.33, 6.54, 7.17], [0.84, 8.1, 10.14], [6.41, 9.58, 8.66], [4.4, 10.26, 6.3], [1.69, 0.45, 10.4], [6.06, 7.51, 1.85]], "N": [[8.41, 4.76, 2.75], [8.26, 9.41, 8.89], [2.81, 0.53, 6.68], [5.53, 3.69, 4.11], [4.65, 6.1, 5.99], [4.73, 4.3, 8.77]], "O": [[0.04, 6.12, 1.73], [2.56, 1.38, 3.75], [0.42, 5.3, 5.61], [4.84, 2.58, 6.6], [1.23, 0.55, 1.5], [8.29, 6.62, 9.69], [8.06, 1.13, 3.69], [6.4, 7.82, 7.95], [4.1, 7.69, 2.19], [0.45, 7.81, 8.5], [0.26, 10.34, 6.94], [3.13, 1.47, 10.27], [6.35, 9.28, 2.03], [3.5, 10.12, 1.4], [5.65, 0.19, 7.66], [0.29, 1.17, 9.55], [7.96, 7.19, 1.83], [9.25, 3.69, 10.35], [9.19, 7.22, 6.78], [6.82, 4.68, 0.38], [9.08, 9.33, 3.02], [3.83, 5.23, 1.04], [5.86, 6.2, 3.04], [9.59, 3.24, 4.73], [6.79, 2.63, 1.83], [3.86, 9.37, 4.57], [2.8, 6.56, 4.12], [10.51, 2.37, 7.2], [10.43, 5.02, 8.2], [7.88, 1.78, 8.42], [10.18, 8.53, 0.65], [8.28, 0.01, 6.32], [5.28, 0.76, 3.04], [1.11, 7.97, 6.06], [4.14, 2.66, 1.97], [9.75, 7.04, 3.97], [1.98, 9.47, 9.65], [8.42, 0.76, 0.65], [1.51, 4.17, 10.58], [6.63, 8.22, 4.58], [4.26, 6.81, 9.01], [10.53, 2.91, 2.36], [2.35, 3.33, 8.37], [1.33, 8.31, 2.64], [2.12, 7.0, 0.06], [5.71, 0.53, 5.35], [5.57, 9.93, 10.16], [7.18, 4.99, 7.81], [7.56, 5.08, 5.26], [1.86, 4.59, 3.05], [3.92, 8.76, 7.15], [5.66, 2.06, 10.04], [0.59, 0.02, 4.32], [7.33, 2.73, 6.02], [5.96, 7.38, 0.15], [2.55, 3.22, 5.43], [2.18, 5.97, 7.5]], "Y": [[3.99, 8.42, 0.03], [9.87, 0.81, 2.48], [1.99, 2.81, 1.69], [9.84, 9.03, 5.32], [9.08, 4.13, 6.68], [8.05, 9.13, 0.53]], "Zr": [[2.39, 10.0, 3.11], [8.86, 5.49, 0.79], [5.41, 4.22, 2.01], [4.93, 0.9, 1.01], [2.46, 5.2, 5.62], [2.91, 5.18, 9.33], [1.31, 1.48, 5.76], [9.36, 0.43, 8.16], [1.84, 9.18, 7.42], [4.14, 2.34, 8.54], [4.57, 7.44, 4.32], [5.86, 4.35, 6.38], [4.37, 2.07, 4.47], [6.8, 10.19, 3.77], [10.43, 4.61, 3.53], [7.65, 3.11, 3.89], [0.39, 3.29, 9.09], [2.33, 6.33, 2.06], [7.62, 2.44, 10.51], [6.18, 5.78, 9.42], [7.83, 6.51, 3.95]]}}, "density": {"method": "The volume that VASP's r²SCAN+rVV10 gave after the learned potential's quench.", "known_error": "It was 4% from the measured density (root mean square) in 45 oxide glasses and dense films.", "g_per_cm3": 5.18}, "thermal_conductivity": {"method": "Calculated by the harmonic theory of Allen and Feldman, in r²SCAN+rVV10 without spin, by our plane-wave PAW DFT code. That relaxed the cell's atoms again at its volume, to 0.003 eV/Å, and found its force constants by perturbation theory, at 500 eV and Γ. They were interpolated to 4×4×4 wavevectors, with the long-ranged forces of the Born charges. A mode's diffusivity sums its couplings to the others by the heat flux, and we gave that sum's delta function a Gaussian's standard deviation of 1.2 meV, which is four spacings of the lower half of the modes. The modes have Bose–Einstein statistics, and the structure is frozen at every temperature. Anharmonicity, the long free paths of sound waves, any electrons' heat and a film's interfaces are left out.", "known_error": "It usually reads low, and it failed its check on films. For about 55 bulk oxide glasses at room temperature, it gave a median 0.8 of the measured value, and 0.65 to 1.1 for eight in ten. About a quarter of those were measured as diffusivities, which we multiplied by our own heat capacities. For 19 oxide and nitride films the median was 0.8 too, but that range was 0.5 to 1.6, and it predicted the changes between one laboratory's films no better than assuming none. In–Zn and In–Ga–Zn oxides read 0.45 to 0.75, and no oxide of Hf or Zr could be checked. Other temperatures are nearly unchecked, and the cold values can be much lower still, as Si₃N₄'s was at 100 K.", "at_300_k_w_per_m_k": 1.05, "along_x_y_and_z_at_300_k_w_per_m_k": [1.09, 1.07, 0.984], "by_temperature_w_per_m_k": {"100 K": 0.48, "150 K": 0.699, "200 K": 0.857, "250 K": 0.969, "300 K": 1.05, "400 K": 1.15, "500 K": 1.2, "600 K": 1.23}}, "dielectric_response": {"method": "Perturbation theory in r²SCAN+rVV10 by our DFT code, on a shifted 2×2×2 mesh, with the ions' part from the harmonic modes at Γ. One soft mode can dominate that part in a cell.", "known_error": "These weren't themselves checked against measurements. In 356 oxide cells both constants were a median 2% above those of a method in VASP, whose static constant erred by about 25% against measured oxides. That one was 1.6 to 1.8 times too high for five of nine films with much La or Zr, and only 0.4 to 0.6 of the four highest measured constants, those of Nb₂O₅, SrTa₂O₆, LaLuO₃ and a bismuth borate.", "electronic_dielectric_constant": 4.58, "static_dielectric_constant": 22.3, "mean_born_charges_e": {"Al": 3.02, "N": -2.96, "O": -2.46, "Y": 3.98, "Zr": 4.94}}, "run_times": ["r²SCAN+rVV10 relaxation, perturbation theory with a field and Allen–Feldman sums in our DFT code (100 atoms): 481 s on 16 vCPUs (AMD EPYC)."]}